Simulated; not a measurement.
{"formula": "Mg2HfIn3", "space_group": "Cmmm", "property": "orbital make-up of the electronic states", "method": {"name": "r²SCAN, with Löwdin's projections of the states", "program": "our DFT code", "known_error": "In our tests on 61 crystals, our DFT code and VASP agreed within 0.05 eV on a centre and 1 point on a share nine times in ten, but another choice of orbitals often changes a share by 10 to 60% of itself, and typically moves a centre by 0.1 eV, or by 0.3 for an early metal's d and 0.7 for a metal's p."}, "notes": ["Our DFT code projects the states on free atoms' orbitals, made orthogonal by Löwdin's method, and our own script averages over energy, so counts and shares are approximate.", "A shell's centre is the mean energy of the middle 80% of its filled states, over all its element's atoms, and its marks are the means around their 10% and 90% points. Its count includes its share of the bonds, so a formally empty shell has one too.", "Energies are from the Fermi level, and states are counted down to −17 eV. A shell may have gaps between its marks, so its centre is a mean and needn't be a level. Weight in a distant band can pull a mark far out, and the centre too.", "Densities of states are of both spins, and are converged to about 5%, except beside narrow peaks and in dips. Those at the Fermi level are averaged over about 0.1 eV, so beside a steep edge they take in its tail.", "The rest of the states lies in shells that aren't named, such as most elements' outer s, or in no orbital, as between the atoms. Most metals' empty p shells aren't projected on, so their neighbours' counts and shares take in part of that weight.", "These states are calculated without spin–orbit coupling, which would split Hf 5d and In 5p."], "structure": {"cell": {"a": 4.427, "b": 13.495, "c": 4.315}, "sites": [["Mg", "4i", 0, 0.333, 0], ["Hf", "2a", 0, 0, 0], ["In", "2c", 0.5, 0, 0.5], ["In", "4j", 0, 0.1662, 0.5]], "relaxed_in": "r²SCAN", "starting_structure": "a calculated one from the Alexandria database"}, "values": {"filled_shells": {"Hf 5d": {"electrons_per_atom": 3.4, "centre_eV": -1.88, "lower_mark_eV": -5.3, "upper_mark_eV": -0.3}, "In 5s": {"electrons_per_atom": 1.2, "centre_eV": -6.02, "lower_mark_eV": -8.8, "upper_mark_eV": -2.3}, "In 5p": {"electrons_per_atom": 2.6, "centre_eV": -3.18, "lower_mark_eV": -7.1, "upper_mark_eV": -0.8}}, "states_at_the_fermi_level_per_eV_per_atom": 0.31, "mean_states_per_eV_per_atom_in_ranges_from_the_fermi_level": {"−1.5 to 0 eV": 0.43, "−0.3 to 0 eV": 0.34, "0 to 0.3 eV": 0.28, "0 to 1.5 eV": 0.46}, "shares_at_the_fermi_level_percent": {"Hf 5d": 44, "In 5p": 37, "In 5s": 8, "the rest": 11}, "states_at_the_fermi_level_per_eV_per_atom_of_its_element": {"Hf 5d": 0.82, "In 5s": 0.049, "In 5p": 0.23}}, "ground_state": {"method": "r²SCAN", "program": "our DFT code", "energy_above_hull_meV_per_atom": 8, "magnetic_order": "none"}, "notes_on_the_results": {"notes": ["Within 1.5 eV of the Fermi level the density of states, per eV and atom and averaged over about 0.1 eV, is highest (0.72) at +1.15 eV. Within 1.5 eV of the Fermi level it is lowest (0.27) at +0.25 eV."]}, "run_times": {"this_property": ["Our DFT code, r²SCAN single point with density of states (6 atoms, 648 k-points, 3,840-point k-mesh for the density of states): 25 s on 16 vCPUs (AMD EPYC)."]}}